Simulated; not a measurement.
{"film": "amorphous In–Si oxide (In:Si = 5:1)", "defect": "a proton", "series": "Protons in whole cells of amorphous oxides, from film to film", "method": "Plane-wave PAW DFT in our DFT code, at the one k-point (¼, ¼, ¼) and at the film's own fixed lattice. r²SCAN found the structures, with the middle of a smooth cutoff at 330 eV in the searches and then at 540 eV. HSE06, DD-PBE0 and HISS are single points at those structures, at 510 eV. DD-PBE0 has 1/ε∞ = 0.274 of exact exchange, by the film's calculated ε∞, and HISS is a double range-separated hybrid. An even number of electrons was relaxed without spin, and then tested for a lower magnetic state in r²SCAN, but not in the hybrids. \"HSE06, relaxed\" has each structure converged again in HSE06. The search alone was at the k-point (½, ½, ½). A site is named by the metals about its O in the perfect film. The proton was relaxed from three starts on every O, and from more on the lower ones, with no anneal of the film. The hydride was relaxed in holes throughout the cell, and again about the lowest. A minimum or a hop wasn't kept if its atoms that move over 0.5 Å are 20 or more, and form a chain across the cell, and so join their own images. A glass can relax for good when it's disturbed. So at low or limiting minima the defect was undone and the film relaxed, and any gain of over 0.05 eV was added back there, and at each minimum that is nearer to that film than to the first. That test can miss a gain, so a low site may still owe some of its depth to one. It can also find a gain that a form hadn't taken, which puts that form too high. H⁻ was also searched at a few single sites of the same cell, at (¼, ¼, ¼) and with its hops. The lowest of those forms count too where, after tests for a chain and for a gain, they lie clearly under the others in r²SCAN or in a hybrid's single point. At −1, H was also searched throughout the cell as a hydroxyl beside two electrons that metals trap, mostly by drawing two metals together as the O between them made way, or by making room for a lone pair on any Sn, Sb or Ge. That search was at (¼, ¼, ¼), and passed over any form whose undoing left the glass itself lower. Each such form has its own correction for images. It had no hops, so how fast it arises is unknown. Hops between those minima were then tried in rounds, the likeliest to carry the flow first, by nudged elastic bands or from guessed saddles, and each saddle was converged and relaxed down both sides. It gets the lesser of their gains, and lies no lower than either. A converged elastic band also joins its own ends, at its top, and a low one that failed to was run longer, with twice the images. A band can step over a narrow saddle or a gain, or pass through a minimum or a hop that spans the cell, and so may join its ends too low. The search paired only minima whose O lie within 3.5 Å in the perfect film, and tried at most two hops between two O. But the film can shift two O together, so a last stage also allowed pairs whose O lie further apart, and any hop that was guessed to be low. It tried those that were likely to lower the way across, in up to six rounds. The long-range barrier is the top of the lowest way that was found from a site to its own periodic image, over the cell's lowest site, without the zero-point energy. The diffusivity D is that of one defect in equilibrium on the whole periodic network, as the mean of three axes. The search aims at the lowest way in any direction, so D is often that of one channel, which repeats from cell to cell. Rates are from harmonic transition-state theory with quantum modes and no thermal expansion, times Skodje and Truhlar's tunnelling factor for a parabolic barrier. A prefactor is one saddle's rate divided by exp(−barrier/kT), so it includes the zero-point energy, which the barrier leaves out. Every method's rate has r²SCAN's prefactor, in which any other mode within 15 cm⁻¹ of zero counts as 15. The modes are the whole cell's, at the search's settings. A site's share of the time includes its vibrations' free energy, and a rate from the lowest site counts only for that site's share. Only the sites and saddles that matter most were converged at 540 eV, and have their own hybrids and modes. The rest keep the search's energies, moved as those moved on average, though a hybrid can reorder them by a few tenths of an eV. A step's free energy is never taken as lower than that of either end. Where unconverged minima more than halved D in that way, the weightiest were converged too. A missed hop would make D too low, and a missed deeper site too high. A real film also has rarer and deeper sites than one cell, and other defects that trap, so fewer defects should move more slowly there. A formation energy has the Fermi level at the same method's conduction edge, with the atoms at rest, counts O from ½O₂ and H from ½H₂, and has Kumagai and Oba's correction for a charge's images, as the mean over the cell's converged structures at that charge. The level is the Fermi level at which the lowest forms that were found at the two charges tie, wherever they lie in the cell. It's counted from that edge, so one in the gap is negative. D at the edge is for the Fermi level at the conduction edge, if the proton freely becomes the cell's lowest hydride or, where that was searched, its lowest hydroxyl beside two trapped electrons, which are assumed not to move. It counts H's own three modes in each. A hydride can in fact hop, which may raise it by several decades where the (+1/−1) level is in the gap, while a lower form at −1 would lower it. A metal counts as bonded to O and to H within 2.65 and 2.45 Å for In and 2.15 and 1.95 Å for Si. A bond to O is broken or made if it passes that by 0.15 Å on both sides.", "film's_making": "The film is modelled by 6 cubic and periodic cells of 155 atoms, with no surface and no hydrogen of their own. They're fully oxidised (In at +3, Si at +4), so no cation dopes them, and they have no carriers. A learned potential cooled each from a melt, at 30 K/ps from 1,900 to 700 K, at no pressure. Its cations began mixed at random, and cells so small can't show whether they would separate. r²SCAN relaxed the cells to zero pressure, though a cube keeps a shear stress, mostly of 1 to 2 GPa, and aged them: it put a vacancy (neutral, and +2) or a proton at each O, or a hydride beside each metal atom, relaxed, undid that and relaxed again, and kept forms that were over 0.04 eV lower with no O–O or metal–metal bond. A wider search can still find lower ones. A sputtered or ALD film isn't made so, and its structure may differ.", "known_errors": "The following tests are of the same methods in amorphous In–Ga–Zn oxides, and not in this film. In six cells of different compositions, r²SCAN's search went on with more starts at every O and about 70% more hops, but within its limits on which minima it pairs. That moved the barrier by at most 0.04 eV (3%), and D at 300 °C by at most 0.4 of a decade. An anneal by a learned potential, of 32 ps at up to 900 K, then led to a deeper site in two, by 0.12 and 0.18 eV (9 and 15% of the barrier, and about a decade in D), or in all six, by up to 0.5, if changes that span the cell count. In 14 cells the lowest site and the two weightiest saddles were converged again in a cell eight times as large, in r²SCAN at the lower cutoff and with no new search. The heights of 27 saddles moved by 0.12 eV (root mean square; 9% of the mean barrier), and by up to 0.3, while 1 didn't converge. None of those cells was of lowered density. Some of a site's depth in a hybrid may be a gain of the film's that r²SCAN lacks. The remaining tests were of single hops in such films. At the full cutoff and with opposite finite differences, 12 hops' r²SCAN prefactors moved by 0.08 of a decade (root mean square; 20%), but the harmonic approximation itself wasn't tested. At the same structures, 31 r²SCAN barriers differed in VASP by 0.05 eV (root mean square; 6%). Against the RPA at the same structures, 36 barriers of defects with H were on average 12% lower in r²SCAN, and 7 to 8% in HSE06 and DD-PBE0, while HISS's scattered by 12%. For 24 of bare vacancies, the root mean square difference was 5% in HSE06 and DD-PBE0, 10% in r²SCAN and 14% in HISS.", "lab_check": "Nothing that this method gives for defects in this film has been checked against measurements. Against six measured amorphous oxides with Sn or Mg, HSE06's gaps were on average 31% too narrow, and HISS's and DD-PBE0's 12 and 15% off (root mean squares). What follows is of the same method in oxides of In, Ga and Zn alone. For H⁺ in crystalline In₂O₃, HSE06's diffusivity at 450 °C was 6 times the measured one, within our bar of 30 times, but its activation energy was 44% (0.21 eV) too high, which misses our bar of 25%. In amorphous InGaZnO₄, HSE06's diffusivity (a geometric mean of eight cells) was off from four measured ones by a factor of 12 (from the logarithms' root mean square), within the bar of 30, being about 12 times too low at 100 °C and 19 times too high at 400. Its activation energy was 54% (0.44 eV) over the slope through those four, which misses the bar of 25%, and the other methods' were 46 to 68% over. The search was widened after the first comparison, in which HSE06 had a factor of 14 and 61%. The four are from one study, by way of a later paper's figure, of films rich in H whose ratio we took to be 1:1:1, and don't lie on one line: deuterium's slope up to 200 °C is 0.89 eV, and H's from 300 °C is 1.29. In crystalline ZnO, where we set no bar as measured slopes disagree, HSE06's diffusivity at 300 °C was about 85 times two measured ones, which traps may lower. Models of films' anneals and transistors' drift that were built on like calculations have missed their tests against measurements.", "cell": {"name": "cell 5", "atoms": "In50 Si10 O95", "side_Å": 12.69, "film's_density_g/cm³": 6.14, "defects_per_cm³": "5e+20"}, "search": "426 relaxations and 373 tried hops (13 of them in the last stage) gave 244 minima and 281 saddles that were kept. Of those, 3 sites and 11 tops were converged at 540 eV and kept, which in r²SCAN at 300 °C have 98% of the defect's time and 83% of the resistance. The main ones are given.", "lowest_sites": [{"site": "O 151 (In3)", "hydrogen": [{"nearest_O_Å": 0.978, "next_O_Å": 1.99, "between_those_O_Å": 2.88, "nearest_O's_metals": "In at 2.12 Å (6 O), In at 2.19 Å (6 O), In at 2.30 Å (6 O)", "Bader_charge_e": 0.62}], "film's_change": {"furthest_move": "O by 0.24 Å"}, "over_the_lowest_eV": {"r²SCAN": 0.0, "HSE06": 0.0, "DD-PBE0": 0.0, "HISS": 0.0, "HSE06, relaxed": 0.0}, "share_of_the_defect's_time_in_r²SCAN": {"100 °C": "99%", "400 °C": "78%"}}, {"site": "O 71 (In3)", "hydrogen": [{"nearest_O_Å": 0.975, "next_O_Å": 1.99, "between_those_O_Å": 2.8, "nearest_O's_metals": "In at 2.24 Å (5 O), In at 2.32 Å (6 O), In at 2.33 Å (6 O)", "Bader_charge_e": 0.61}], "film's_change": {"furthest_move": "In by 0.61 Å", "move_over_0.5_Å": "2 In and 1 O", "bonds_broken": "2 In–O", "bonds_made": "3 In–O"}, "over_the_lowest_eV": {"r²SCAN": 0.19, "HSE06": 0.22, "DD-PBE0": 0.21, "HISS": 0.18, "HSE06, relaxed": 0.22}, "share_of_the_defect's_time_in_r²SCAN": {"100 °C": "1%", "400 °C": "12%"}}], "lowest_way_across_in_r²SCAN": {"steps": 17, "sites": "O 97 (In3), O 93 (In3), O 75 (InSi), O 77 (In3), O 104 (In2Si), O 145 (In3), O 96 (In3), O 138 (In3), O 85 (In2Si), O 125 (In3), O 97 (In3)"}, "limiting_steps": [{"step": "the proton moves to another O", "top": "a saddle", "sites": ["In3", "In4"], "H_moves_Å": 1.58, "film's_change": {"furthest_move": "In by 0.60 Å", "move_over_0.5_Å": "1 In and 1 O", "bonds_broken": "1 In–O", "bonds_made": "2 In–O"}, "hydrogen": [{"nearest_O_Å": 1.183, "next_O_Å": 1.31, "between_those_O_Å": 2.44, "nearest_O's_metals": "In at 2.13 Å (6 O), In at 2.15 Å (5 O), In at 2.33 Å (6 O)", "Bader_charge_e": 0.6}], "atoms_within_3.5_Å_of_the_moving_H_xyz": "H 0.00 0.00 0.00; O 0.90 -0.73 0.21; O -1.14 0.39 -0.53; In 0.05 -1.55 -1.57; O 0.91 2.05 0.60; In -0.32 -1.65 1.96; In -1.01 2.43 0.00; O -1.55 -2.14 0.16; In 2.97 -0.21 -0.13; In -3.05 -0.53 -0.17; O 0.02 0.16 3.15; O 2.81 1.35 -1.52", "imaginary_wavenumber_cm⁻¹": 1090, "over_the_lowest_site_eV": {"r²SCAN": 1.39, "HSE06": 1.55, "DD-PBE0": 1.57, "HISS": 1.74, "HSE06, relaxed": 1.54}, "prefactor_from_r²SCAN's_lowest_site_THz": {"100 °C": 11000.0, "200 °C": 3500.0, "300 °C": 1800.0, "400 °C": 1200.0}, "share_of_the_network's_resistance_in_r²SCAN": {"100 °C": "66%", "400 °C": "26%"}}, {"step": "the proton turns on its O", "top": "a saddle", "sites": ["InSi"], "H_moves_Å": 2.18, "film's_change": {"furthest_move": "O by 0.53 Å", "move_over_0.5_Å": "1 O"}, "hydrogen": [{"nearest_O_Å": 0.961, "next_O_Å": 2.44, "between_those_O_Å": 3.16, "nearest_O's_metals": "Si at 1.69 Å (4 O), In at 2.33 Å (5 O)", "Bader_charge_e": 0.58}], "atoms_within_3.5_Å_of_the_moving_H_xyz": "H 0.00 0.00 0.00; O 0.05 -0.42 0.86; Si 1.23 -1.62 0.99; O -1.87 0.49 -1.48; In -0.41 2.23 -1.31; O 1.74 1.75 -0.91; O 2.09 -1.67 -0.37; In -0.83 1.20 2.28; O -0.98 2.55 0.65; In -0.72 -0.87 -2.64; O -0.60 -2.68 -1.56; O 0.13 1.04 -3.10; O 0.45 -2.91 1.54; O 1.08 1.84 2.60; O 2.18 -1.27 2.26; In 2.15 0.57 -2.65", "imaginary_wavenumber_cm⁻¹": 517, "over_the_lowest_site_eV": {"r²SCAN": 1.17, "HSE06": 1.19, "DD-PBE0": 1.2, "HISS": 1.25, "HSE06, relaxed": 1.19}, "prefactor_from_r²SCAN's_lowest_site_THz": {"100 °C": 33.0, "200 °C": 31.0, "300 °C": 30.0, "400 °C": 30.0}, "share_of_the_network's_resistance_in_r²SCAN": {"100 °C": "20%", "400 °C": "22%"}}, {"step": "the proton turns on its O", "top": "a saddle", "sites": ["In3"], "H_moves_Å": 2.39, "film's_change": {"furthest_move": "O by 0.46 Å"}, "hydrogen": [{"nearest_O_Å": 0.959, "next_O_Å": 2.49, "between_those_O_Å": 3.32, "nearest_O's_metals": "In at 2.06 Å (5 O), In at 2.22 Å (6 O)", "Bader_charge_e": 0.53}], "atoms_within_3.5_Å_of_the_moving_H_xyz": "H 0.00 0.00 0.00; O -0.02 0.86 -0.43; In 0.36 -1.49 1.77; In 0.62 0.26 -2.30; O 0.90 -2.32 -0.09; O 1.93 -0.17 1.75; In -0.45 2.50 1.01; O -0.97 -1.33 -2.39; O -1.67 -1.62 1.86; O -1.97 1.33 1.80; O 2.74 -0.10 -1.85; In -2.83 -2.00 0.22", "imaginary_wavenumber_cm⁻¹": 552, "over_the_lowest_site_eV": {"r²SCAN": 1.24, "HSE06": 1.1, "DD-PBE0": 1.09, "HISS": 1.05, "HSE06, relaxed": 1.11}, "prefactor_from_r²SCAN's_lowest_site_THz": {"100 °C": 4.0, "200 °C": 4.3, "300 °C": 4.6, "400 °C": 4.8}, "share_of_the_network's_resistance_in_r²SCAN": {"100 °C": "6%", "400 °C": "10%"}, "sets_the_barrier_in": ["r²SCAN"]}, {"step": "the proton moves to another O", "top": "a saddle", "sites": ["In3", "InSi"], "H_moves_Å": 1.78, "film's_change": {"furthest_move": "O by 0.51 Å", "move_over_0.5_Å": "1 O", "bonds_made": "1 In–O"}, "hydrogen": [{"nearest_O_Å": 1.228, "next_O_Å": 1.24, "between_those_O_Å": 2.45, "nearest_O's_metals": "In at 2.16 Å (5 O), In at 2.18 Å (5 O), In at 2.49 Å (5 O)", "Bader_charge_e": 0.63}], "atoms_within_3.5_Å_of_the_moving_H_xyz": "H 0.00 0.00 0.00; O -0.69 0.38 -0.94; O 0.89 -0.12 0.86; In 0.40 -0.83 -2.36; In 0.88 2.31 -0.86; Si 2.10 -1.24 1.09; In 0.29 1.27 2.55; O 0.09 2.71 0.99; O 0.48 -2.63 -1.28; O 1.21 1.09 -2.64; In -2.77 0.05 1.49; O -2.13 -1.99 1.22; In -2.53 0.48 -2.13; O -1.45 0.31 3.01; O 3.09 -1.39 -0.20; O 1.42 -2.61 1.66", "imaginary_wavenumber_cm⁻¹": 1051, "over_the_lowest_site_eV": {"r²SCAN": 1.19, "HSE06": 1.24, "DD-PBE0": 1.26, "HISS": 1.35, "HSE06, relaxed": 1.23}, "prefactor_from_r²SCAN's_lowest_site_THz": {"100 °C": 3800.0, "200 °C": 1200.0, "300 °C": 600.0, "400 °C": 380.0}, "share_of_the_network's_resistance_in_r²SCAN": {"100 °C": "0%", "400 °C": "3%"}, "sets_the_barrier_in": ["HSE06", "DD-PBE0", "HISS", "HSE06, relaxed"]}], "long-range_barrier_eV": {"r²SCAN": 1.24, "HSE06": 1.24, "DD-PBE0": 1.26, "HISS": 1.35, "HSE06, relaxed": 1.24}, "its_range_across_methods": {"eV": 0.11, "percent_of_their_mean": 9}, "that_barrier_plus_the_lowest_site's_formation_energy_eV": {"r²SCAN": -0.11, "HSE06": 0.06, "DD-PBE0": 0.48, "HISS": 0.55, "HSE06, relaxed": 0.1}, "level_(+1/−1)_between_the_lowest_forms,_with_H⁻_alone_at_−1,_from_the_conduction_edge_eV": {"r²SCAN": 1.28, "HSE06": 1.19, "DD-PBE0": 0.79, "HISS": 0.8, "HSE06, relaxed": 1.15}, "that_level_with_the_lower_of_H⁻_and_a_hydroxyl_beside_two_trapped_electrons_eV": {"r²SCAN": 0.72, "HSE06": 0.57, "DD-PBE0": 0.18, "HISS": 0.24, "HSE06, relaxed": 0.53}, "methods_agree_on_that_one's_sign": true, "diffusivity": {"100 °C": {"log10_of_D_in_cm²/s": {"r²SCAN": -17.1, "HSE06": -17.0, "DD-PBE0": -17.1, "HISS": -17.8, "HSE06, relaxed": -17.1}, "range_in_decades": 0.7, "log10_of_D_at_the_edge": "the same", "proton's_over_deuteron's_in_r²SCAN": 4.2}, "200 °C": {"log10_of_D_in_cm²/s": {"r²SCAN": -13.7, "HSE06": -13.7, "DD-PBE0": -13.8, "HISS": -14.3, "HSE06, relaxed": -13.7}, "range_in_decades": 0.6, "log10_of_D_at_the_edge": "the same", "proton's_over_deuteron's_in_r²SCAN": 2.8}, "300 °C": {"log10_of_D_in_cm²/s": {"r²SCAN": -11.5, "HSE06": -11.6, "DD-PBE0": -11.6, "HISS": -12.0, "HSE06, relaxed": -11.6}, "range_in_decades": 0.5, "log10_of_D_at_the_edge": "the same", "proton's_over_deuteron's_in_r²SCAN": 2.2}, "400 °C": {"log10_of_D_in_cm²/s": {"r²SCAN": -9.9, "HSE06": -10.0, "DD-PBE0": -10.1, "HISS": -10.4, "HSE06, relaxed": -10.0}, "range_in_decades": 0.5, "log10_of_D_at_the_edge": "the same", "proton's_over_deuteron's_in_r²SCAN": 1.9}}, "Arrhenius_fit_of_D": {"activation_energy_eV": {"r²SCAN": 1.2, "HSE06": 1.16, "DD-PBE0": 1.17, "HISS": 1.21, "HSE06, relaxed": 1.17}, "log10_of_D0_in_cm²/s": {"r²SCAN": -1.0, "HSE06": -1.3, "DD-PBE0": -1.3, "HISS": -1.3, "HSE06, relaxed": -1.3}}, "notes": ["The defect was undone at 45 minima of charge +1, and the film gained under 0.05 eV at each."], "run_times": ["rough r²SCAN relaxations of a search, in our DFT code, 51 runs (155 atoms): 31 to 319 s each on 4 vCPUs (AMD EPYC, AMD EPYC 9755, Intel Xeon).", "rough r²SCAN searches for saddles, from guesses or nudged elastic bands, with their descents, in our DFT code, 371 runs (156 atoms): 97 to 2,925 s each on 4 vCPUs (AMD EPYC, Intel Xeon).", "rough r²SCAN nudged elastic bands with twice the images, and their saddles and descents, in our DFT code (156 atoms): 460 s on 8 vCPUs (AMD EPYC).", "r²SCAN relaxation and single point, in our DFT code, 3 runs (156 atoms): 135 to 171 s each on 8 vCPUs (AMD EPYC).", "single points in HSE06, DD-PBE0, HISS, with the search for lower states, in our DFT code, 14 runs (156 atoms): 35 to 63 s each on one H100.", "HSE06 relaxation and single point, in our DFT code, 3 runs (156 atoms): 21 to 23 s each on one H100.", "the whole cell's rough r²SCAN force constants, by finite differences, in our DFT code, 6 runs (156 atoms): 1,440 to 5,689 s each on 16 vCPUs (AMD EPYC, Intel Xeon).", "r²SCAN saddle search and single point, in our DFT code, 11 runs (156 atoms): 176 to 412 s each on 8 vCPUs (AMD EPYC, AMD EPYC 9755, Intel Xeon).", "HSE06 saddle search and single point, in our DFT code, 11 runs (156 atoms): 26 to 39 s each on one H100.", "the whole cell's rough r²SCAN force constants, by finite differences, in our DFT code, 8 runs (156 atoms): 101 to 114 s each on one H100.", "the molecule H₂ in each method, in our DFT code (2 atoms): 158 s on 8 vCPUs (AMD EPYC)."]}